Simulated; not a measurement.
{"formula": "Lu3SCl7", "space_group": "P3m1", "property": "refractive index and optical absorption", "method": {"name": "r²SCAN+rVV10 by independent particles, moved to HSE06's gap, without excitons, local fields, phonons or spin–orbit coupling", "program": "dft", "known_error": "In our tests on 54 crystals with direct gaps over 1.2 eV, it missed the refractive index measured below the gap by 3% on average, while Abbe numbers were about a quarter too high, and absorption near the edge was often only half the measured."}, "notes": ["Local fields would lower the index and the absorption most for light polarised perpendicular to its layers. In our tests on four layered semiconductors, that index less the one within the layers was 0.2 to 0.6 too high, so a large birefringence may be half the real one, and a small one many times too small or of the wrong sign.", "The remaining notes are on the crystal's structure and ground state.", "The gap of a halide in r²SCAN+rVV10 is typically 25 to 35% too narrow, by our tests."], "structure": {"cell": {"a": 7.649, "c": 5.896}, "sites": [["Lu", "3d", 0.1609, 0.8391, 0], ["S", "1a", 0, 0, 0.2411], ["Cl", "1b", "1/3", "2/3", 0.7459], ["Cl", "3d", 0.4927, 0.5073, 0.2304], ["Cl", "3d", 0.8379, 0.1621, 0.751]], "relaxed_in": "r²SCAN+rVV10", "starting_structure": "a calculated one, made by putting other elements into a structure from the Materials Project or the Crystallography Open Database and relaxing it with the learned potential PET-OMat"}, "values": {"refractive_index_at_long_wavelengths": 1.85, "electronic_permittivity": 3.43, "refractive_index_at_589_nm": 1.89, "refractive_index_at_589_nm_by_polarisation": {"across c": 1.91, "along c": 1.84}, "birefringence_at_long_wavelengths": 0.062, "birefringence_at_589_nm": 0.069, "abbe_number": 33, "onset_of_direct_absorption_at_1_per_μm_eV": 5.14, "onset_above_band_gap_eV": 0.18, "onset_of_direct_absorption_at_10_per_μm_eV": 5.34, "direct_absorption_at_589_nm_per_μm": 0, "efficiency_of_an_ideal_solar_cell_0.5_μm_thick_by_direct_absorption_percent": 0.0}, "ground_state": {"method": "r²SCAN+rVV10", "program": "dft", "energy_above_hull_meV_per_atom": 36, "magnetic_order": "none"}, "notes_on_the_results": {"notes": ["Every transition is moved up by 0.84 eV, which makes the least direct gap 4.96 eV, as in HSE06. That is also its band gap, to within 0.02 eV.", "The transition across r²SCAN+rVV10's least direct gap, at Γ, is weak: its Kane energy 2|p|²/m is 0.09 eV, as a mean over polarisations (0.13 across c and 0.00 along c). That is summed over the 2 transitions within about 0.03 eV of the lowest. The first transition at that point whose mean Kane energy is 1 eV or more lies 0.33 eV higher.", "The polarisations' onsets lie close together: their spread, from where one reaches 1 per μm to where all do, is 0.08 eV.", "Up to 12 eV, the mean ε₂, smoothed by 0.1 eV, has peaks of 2.8 at 5.6 eV, 4.6 at 7.5 eV, 4.8 at 8.9 eV and 5.5 at 10.3 eV.", "The onsets share the error of HSE06's gap. In our tests on crystals other than halides to which it gave 4 to 6 eV, HSE06 missed 14 measured band gaps by 0.4 eV on average, nearly always too narrow, and 28 edges of absorption by as much, either way."]}, "run_times": {"this_property": ["HSE06 single point with band energies (11 atoms, 36 k-points, bands at 3 k-points): 41 s on 16 vCPUs (Intel Xeon).", "r²SCAN+rVV10 single point with independent-particle optics (11 atoms, 80 k-points, 134 bands, k·p interpolation between the k-points): 55 s on 4 vCPUs (AMD EPYC).", "r²SCAN+rVV10 single point with independent-particle optics (11 atoms, 80 k-points, 1 k-point for the optics, 42 empty bands): 32 s on 4 vCPUs (AMD EPYC).", "Together these used 17 vCPU-minutes."]}}